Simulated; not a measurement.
{"formula": "Zn2SeS", "space_group": "P-4m2", "property": "doping limits", "method": {"name": "r²SCAN supercells of the charged native defects, at one k-point, corrected for their size, and set against HSE06's band edges", "program": "VASP 6.6.1, with our DFT code for the band edges and the permittivity, and pydefect 0.10.1 for the correction", "known_error": "Where two crystals' limits differed by 0.75 eV or more, the one with the lower value had reached the higher measured carrier density in 26 of 26 p-type pairs, mostly against three oxides, and 36 of 47 n-type ones, and in wide gaps the limits can be too hopeful by 0.7 eV or more."}, "notes": ["The limits are from vacancies of Zn, Se and S; interstitial Zn, Se and S; the antisites S on Zn, Se on Zn, Zn on S and Zn on Se. Net charges are in brackets, with any spin. With its electrons paired, each is taken at its usual charges, or, if it has none, at growing charges of both signs, up to one that is too great for it, and beyond 4 only as far as its ions' full charges lead. Unpaired electrons are tried where one of those states has a level for them. A listed state needn't be the defect's stable one anywhere in the gap, and at a high charge may include carriers that the host traps beside it. The supercell has 48 atoms, and its images lie 10.3 Å apart. There, at one mean-value k-point, away from Γ, VASP relaxed 50 defect structures with PBEsol, and then, with r²SCAN, each defect's best at each charge that it held. A relaxation stops, often at its first step in the second functional, once it is predicted to gain under 4 meV more in the first or 8 meV in the second, and that gain is counted. One that runs out of steps may have up to 50 meV left. The size correction (after Kumagai and Oba) uses a static permittivity of 9.0.", "A limit is the Fermi level at which the first of these native defects costs nothing, and says nothing of whether a dopant dissolves or is shallow.", "The remaining notes are on the crystal's structure and ground state.", "The gap in r²SCAN is typically 20 to 30% too narrow, by our tests."], "caution": "Some of these results are doubtful; see the notes after them.", "structure": {"cell": {"a": 3.909, "c": 5.527}, "sites": [["Zn", "2g", 0, 0.5, 0.2629], ["Se", "1a", 0, 0, 0], ["S", "1c", 0.5, 0.5, 0.5]], "relaxed_in": "r²SCAN", "starting_structure": "a calculated one from the Materials Project"}, "values": {"host_band_gap_eV": 2.76, "p_type_limit_above_valence_band_eV": -0.42, "n_type_limit_below_conduction_band_eV": -0.06, "growth_for_these_limits": "the best for each doping"}, "ground_state": {"method": "r²SCAN", "program": "our DFT code", "energy_above_hull_meV_per_atom": 10, "magnetic_order": "none"}, "notes_on_the_results": {"notes": ["Aligned by the mean electrostatic potential, HSE06's valence-band top lies 0.38 eV below r²SCAN's, and its conduction-band bottom 0.21 eV above r²SCAN's, whose gap is 2.16 eV with the supercell's settings. The chemical potentials are bounded by the crystal's competing phases, calculated in our DFT code with r²SCAN at 0 K. Any lower form of its own formula is ignored. These energies put the crystal 10 meV per atom above its competing phases of other formulas, which is within the functional's error, so it is taken as level with them, which narrows the chemical potentials' range or fixes them.", "p-type limit: −0.42 eV, counted from the valence-band top into the gap, and so inside the band. Only with the Fermi level there would interstitial Zn (2+) and the S vacancy (2+) cost nothing. In a gap this wide, the error in that edge leaves it open whether p-type doping is hindered. This is with chemical potentials, counted from the elements at 0 K, of −1.70 eV for Zn, 0.00 eV for Se and −0.26 eV for S, in equilibrium with elemental Se, solid ZnS from the Materials Project and solid ZnSe from the Materials Project.", "In that growth, with the Fermi level at the valence-band top, the formation energies, in the order in which the donors would pin it, are 0.85 eV for interstitial Zn (2+), 0.85 eV for the S vacancy (2+), 1.01 eV for the Se vacancy (2+), 1.16 eV for Se on Zn (2+), 3.18 eV for Zn on S (4+), 3.45 eV for Zn on Se (4+), 1.98 eV for S on Zn (2+), 3.37 eV for Zn on S (3+, spin 1/2), 3.51 eV for Zn on Se (3+, spin 1/2), 1.34 eV for Se on Zn (+, spin 1/2), 3.17 eV for Zn on S (2+), 3.25 eV for Zn on Se (2+), 1.96 eV for S on Zn (+, spin 1/2), 3.11 eV for interstitial Zn (+, spin 1/2), 4.45 eV for Zn on Se (+, spin 1/2) and 4.54 eV for Zn on S (+, spin 1/2). Where a defect costs more at a greater charge, by these energies it never takes that charge with the Fermi level in the gap. Interstitial Zn (2+) has 2 S at 2.36 Å and 2 Se at 2.43 Å.", "n-type limit: −0.06 eV, counted from the conduction-band bottom into the gap, and so inside the band. Only with the Fermi level there would the Zn vacancy (2−) cost nothing. In a gap this wide, the error in that edge leaves it open whether n-type doping is hindered. This is with chemical potentials, counted from the elements at 0 K, of 0.00 eV for Zn, −1.70 eV for Se and −1.96 eV for S, in equilibrium with elemental Zn, solid ZnS from the Materials Project and solid ZnSe from the Materials Project.", "In that growth, with the Fermi level at the conduction-band bottom, the formation energies, in the order in which the acceptors would pin it, are 0.12 eV for the Zn vacancy (2−), 1.24 eV for the Se vacancy (2−), 1.50 eV for the S vacancy (2−), 2.54 eV for the S vacancy (3−, spin 1/2), 2.59 eV for Zn on Se (2−), 3.95 eV for Zn on S (3−, spin 1/2), 2.64 eV for Zn on S (2−), 3.97 eV for Zn on Se (3−, spin 1/2), 5.31 eV for Zn on S (4−), 5.37 eV for Zn on Se (4−), 1.70 eV for the Se vacancy (−, spin 1/2), 1.86 eV for the S vacancy (−, spin 1/2), 3.74 eV for interstitial S (2−), 2.10 eV for the Zn vacancy (−, spin 1/2), 2.16 eV for Zn on Se (−, spin 1/2), 4.68 eV for interstitial Se (2−), 2.39 eV for Zn on S (−, spin 1/2), 4.43 eV for interstitial S (−, spin 1/2) and 5.13 eV for interstitial Se (−, spin 1/2). Where a defect costs more at a greater charge, by these energies it never takes that charge with the Fermi level in the gap. Around the Zn vacancy (2−), its 2 nearest S (at first 2.35 Å away) move by under 0.05 Å on average, and its 2 nearest Se (at first 2.44 Å away) move about 0.15 Å inwards.", "HSE06 often falls short in a gap this wide. DD-RSH-CAM, a hybrid whose exact exchange follows the crystal's screening in r²SCAN, puts the band edges 3.4 eV apart, by our DFT code and without spin–orbit coupling. With its edges in place of HSE06's, the same defects would give a p-type limit of −0.07 eV and an n-type limit of 0.21 eV. In our tests on four oxides and nitrides, published n-type limits lay within about 0.2 eV of DD-RSH-CAM's, and three p-type ones between the two hybrids'.", "S on Zn (4+), S on Zn (3+), Se on Zn (4+) and Se on Zn (3+) are left out, since each doesn't hold that charge here, and takes electrons from the valence band or from distant atoms. Whether a defect holds a charge was tested only in PBEsol or r²SCAN, so a state that is left out might be held with the Fermi level between r²SCAN's band edge and HSE06's. The p-type limit lies beyond r²SCAN's own band edge, so such a state could pin the Fermi level sooner. A hole or an electron in a wide orbital that is made of a band's own states is taken to move with that band's edge from r²SCAN to HSE06. The formation energies above include that change, which is 0.38 eV for the Zn vacancy (−, spin 1/2)."]}, "run_times": {"this_property": ["Our DFT code, r²SCAN single point (4 atoms, 96 k-points): 10 s on 4 vCPUs (AMD EPYC 7R43).", "Our DFT code, HSE06 single point (4 atoms, 108 k-points): 9 s on 16 vCPUs (Intel Xeon).", "Our DFT code, r²SCAN single point with band energies (4 atoms, 216 k-points, bands at 4 k-points): 4 s on 4 vCPUs (AMD EPYC 9R45).", "Our DFT code, r²SCAN DFPT Γ-point phonons, permittivity and Born charges with their ground state (4 atoms, 245 k-points, further k-points of its own for the field's response): 20 s on 4 vCPUs (AMD EPYC 9R45).", "pydefect, finite-size charge corrections, 85 runs: 2 to 3 s each on 4 vCPUs, summing to 3.0 min.", "Our DFT code, r²SCAN DFPT permittivity and Born charges with their ground state (4 atoms, 245 k-points, further k-points of its own for the field's response): 27 s on 4 vCPUs (AMD EPYC).", "Our DFT code, RPA@r²SCAN dielectric matrix at one q-point with its ground state (4 atoms, 4 k-points, 758 empty bands, 150 eV screening cutoff): 7 s on 4 vCPUs (AMD EPYC).", "Our DFT code, DD-RSH-CAM single point (4 atoms, 108 k-points): 12 s on 16 vCPUs (Intel Xeon).", "Its runs, timed or not, include those on the perfect crystal, and any on an element, but not those behind its hull of competing phases."]}}